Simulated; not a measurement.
{"formula": "RbH3P2O6", "space_group": "P-1", "property": "dielectric response", "method": {"name": "r²SCAN perturbation theory, at 0 K", "program": "dft"}, "notes": ["Any group that turns in the real crystal, and would add to the static permittivity, is held here in one orientation.", "The indices and the reflectance, at normal incidence, hold well below the gap and above the vibrations, and the polarisability is by Clausius and Mossotti's relation. A single permittivity is a mean over directions, and the single index and the reflectance follow from the mean electronic permittivity. The principal indices are listed lowest first, and the birefringence is their spread.", "Tensors have x along a and y in the plane of a and b, and a Born tensor is that of the atom at its site's listed position, with a row for each direction of the field. An element's sites are numbered in the structure's order.", "The listed frequencies are harmonic, at Γ and transverse, with each degenerate set given once. Stability away from Γ wasn't calculated.", "The remaining notes are on the crystal's structure and ground state.", "The gap in r²SCAN is typically 20 to 30% too narrow, by our tests."], "caution": "Some of these results are doubtful; see the notes after them.", "values": {"static_permittivity": 7.95, "electronic_permittivity": 2.37, "ionic_permittivity": 5.59, "refractive_index": 1.54, "principal_refractive_indices": [1.523, 1.541, 1.551], "birefringence": 0.027, "reflectance_below_the_gap": 0.045, "electronic_polarisability_Å3_per_formula_unit": 11.9, "static_permittivity_tensor": [[6.61, -0.73, 0.59], [-0.73, 11.4, -0.55], [0.59, -0.55, 5.88]], "electronic_permittivity_tensor": [[2.4, 0.01, -0.01], [0.01, 2.37, 0], [-0.01, 0, 2.32]], "born_charges_e": [{"site": "Rb", "mean": 1.28, "tensor": [[1.29, -0.03, 0], [0.03, 1.25, -0.06], [-0.03, -0.02, 1.28]]}, {"site": "H1", "mean": 0.84, "tensor": [[1.61, 0.05, -0.66], [-0.47, 0.27, 0.23], [-0.68, -0.03, 0.63]]}, {"site": "H2", "mean": 0.97, "tensor": [[1.02, 1.2, 0.27], [0.72, 1.43, 0.31], [0.37, 0.67, 0.46]]}, {"site": "H3", "mean": 1.03, "tensor": [[0.57, -0.46, 0.15], [-1.11, 2.05, -0.5], [0.44, -0.69, 0.46]]}, {"site": "P1", "mean": 2.66, "tensor": [[2.63, -0.24, 0.39], [0.18, 2.89, 0.21], [0.03, -0.08, 2.45]]}, {"site": "P2", "mean": 2.66, "tensor": [[2.78, -0.19, -0.21], [0.35, 2.61, -0.26], [-0.04, 0.05, 2.58]]}, {"site": "O1", "mean": -1.56, "tensor": [[-2.07, 0.59, 0.31], [0.71, -1.49, -0.15], [0.44, -0.01, -1.12]]}, {"site": "O2", "mean": -1.47, "tensor": [[-1.61, 0.42, 0.51], [0.5, -1.58, -0.5], [0.45, -0.48, -1.21]]}, {"site": "O3", "mean": -1.63, "tensor": [[-2.38, -0.6, -0.16], [-0.57, -1.38, -0.09], [-0.33, -0.28, -1.12]]}, {"site": "O4", "mean": -1.58, "tensor": [[-1.23, -0.18, 0.02], [-0.02, -2.6, 0.37], [-0.02, 0.52, -0.92]]}, {"site": "O5", "mean": -1.54, "tensor": [[-1.47, -0.64, -0.68], [-0.51, -1.36, -0.41], [-0.61, -0.41, -1.77]]}, {"site": "O6", "mean": -1.65, "tensor": [[-1.13, 0.09, 0.07], [0.21, -2.1, 0.84], [-0.01, 0.76, -1.72]]}], "infrared_active_frequencies_cm-1": [59, 69, 78, 88, 109, 140, 148, 163, 172, 217, 239, 294, 375, 407, 430, 477, 487, 516, 870, 873, 920, 990, 1016, 1079, 1081, 1128, 1172, 1284, 1309, 1357, 1822, 2199, 2858], "permittivity_that_each_adds": [1.01, 0.77, 0.27, 0.12, 0.01, 0.19, 0.14, 0.14, 0.14, 0.41, 0.16, 0.49, 0.29, 0.05, 0.28, 0.13, 0.05, 0.09, 0.01, 0.05, 0.01, 0.18, 0.11, 0.03, 0.02, 0.05, 0.03, 0.02, 0.01, 0.01, 0.17, 0.1, 0.05], "other_optical_frequencies_cm-1": [48, 61, 66, 75, 81, 100, 151, 164, 238, 258, 266, 281, 291, 334, 363, 411, 452, 513, 526, 636, 645, 884, 938, 983, 1002, 1045, 1074, 1094, 1127, 1169, 1287, 1311, 1360, 1848, 2260, 2890], "highest_polar_longitudinal_frequency_cm-1": 2946}, "structure": {"cell": {"a": 7.286, "b": 7.375, "c": 7.625, "alpha": 89.74, "beta": 64.16, "gamma": 62.88}, "sites": [["Rb", "2i", 0.0365, 0.3159, 0.2742], ["H", "2i", 0.1001, 0.8056, 0.2789], ["H", "2i", 0.3427, 0.2298, 0.8391], ["H", "2i", 0.4518, 0.7066, 0.6674], ["P", "2i", 0.3337, 0.0333, 0.63], ["P", "2i", 0.4657, 0.5672, 0.1461], ["O", "2i", 0.1326, 0.205, 0.6125], ["O", "2i", 0.2566, 0.8011, 0.2109], ["O", "2i", 0.3159, 0.4305, 0.8844], ["O", "2i", 0.3261, 0.8268, 0.6334], ["O", "2i", 0.3502, 0.0856, 0.8185], ["O", "2i", 0.3835, 0.447, 0.2943]], "relaxed_in": "r²SCAN", "starting_structure": "a calculated one from the Materials Project"}, "ground_state": {"method": "r²SCAN", "program": "dft", "energy_above_hull_meV_per_atom": 42, "magnetic_order": "none"}, "notes_on_the_results": {"notes": ["Of the 5.59 that the ions add to the mean permittivity, 1.01 comes from the vibration at 59 cm⁻¹ (kinetic energy 64% Rb, 22% O and 13% P), 0.77 from that at 69 cm⁻¹ (56% Rb, 27% O and 16% P) and 0.49 from that at 294 cm⁻¹ (86% O). The polar vibrations' mean frequency, weighted by what each adds and taken over inverse squares, is 99 cm⁻¹.", "The lowest optical vibration's kinetic energy is 91% Rb, and the highest one's 93% H.", "A proton lies in a short hydrogen bond, which harmonic vibrations describe poorly.", "The structure's symmetry forbids piezoelectricity."], "on_the_method": {"known_error": "In our tests against measurements, in r²SCAN, electronic permittivities of main-group and closed-shell compounds were typically 4% too high (65 crystals), and static ones under 20 were 4% off (85, mostly measured at room temperature), but no tested crystal was molecular or hydrogen-bonded."}}, "run_times": {"this_property": ["r²SCAN DFPT Γ-point phonons, permittivity and Born charges with their ground state (24 atoms, 36 k-points, further k-points of its own for the field's response): 47 s on 16 vCPUs (AMD EPYC)."]}}